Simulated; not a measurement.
{"formula": "BaMg2F6", "space_group": "P4/mmm", "property": "effective masses", "method": {"name": "r²SCAN without spin–orbit coupling or phonons, as the bare bands' conductivity masses, averaged over each edge's carriers at 300 K", "program": "The DFT code and BoltzTraP2 26.3.1", "known_error": "We have no test on bands as narrow as its holes', whose masses depend strongly on the functional, and whose real carriers often hop as small polarons, while in our tests the electrons' masses of 12 semiconductors were 8% off HSE06's."}, "notes": ["A carrier's mass is the harmonic mean over directions.", "The distance to the next band is the least at one k-point, among the states within 0.1 eV of the edge.", "The remaining notes are on the crystal's structure and ground state.", "The gap of a halide in r²SCAN is typically 25 to 35% too narrow, by our tests."], "structure": {"cell": {"a": 3.951, "c": 8.314}, "sites": [["Ba", "1a", 0, 0, 0], ["Mg", "2h", 0.5, 0.5, 0.2761], ["F", "1c", 0.5, 0.5, 0], ["F", "1d", 0.5, 0.5, 0.5], ["F", "4i", 0, 0.5, 0.2277]], "relaxed_in": "r²SCAN", "starting_structure": "a calculated one, made by putting other elements into a structure from the Materials Project or the Crystallography Open Database and relaxing it with the learned potential PET-OMat"}, "values": {"electron_mass_mₑ": 0.6, "electron_masses_by_direction_mₑ": {"in the ab plane": 0.61, "along c": 0.58}, "electron_density_of_states_mass_mₑ": 0.59, "effective_density_of_conduction_states_at_300_K_per_cm3": 1.1e+19, "conduction_bottom_at": "Γ", "distance_to_the_next_conduction_band_eV": 0.34, "hole_mass_mₑ": 11, "hole_masses_by_direction_mₑ": {"in the ab plane": 22, "along c": 5.8}, "hole_density_of_states_mass_mₑ": 16, "effective_density_of_valence_states_at_300_K_per_cm3": 1.7e+21, "valence_top_at": "M", "distance_to_the_next_valence_band_eV": 0.0}, "ground_state": {"method": "r²SCAN", "program": "dft", "energy_above_hull_meV_per_atom": 44, "magnetic_order": "none"}, "notes_on_the_results": {"notes": ["Two bands meet at the valence top."]}, "run_times": {"this_property": ["r²SCAN single point with band energies, 3 runs (9 atoms, 64 k-points): from 9 s (bands at 49 k-points) to 17 s (bands at 156 k-points) on 4 vCPUs (AMD EPYC), summing to 38 s.", "r²SCAN single point with band energies, 2 runs (9 atoms, 64 k-points, bands at 320 k-points): 7 to 13 s each on 16 vCPUs (AMD EPYC).", "BoltzTraP2, band interpolation and Boltzmann transport (9 atoms, 7 bands, 215 irreducible k-points): 6 s on 4 vCPUs (AMD EPYC).", "Together these used 8.3 vCPU-minutes."]}}